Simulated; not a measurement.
{"formula": "SrCe3V4O16", "space_group": "P-4m2", "property": "relaxed structure and formation energy", "method": {"name": "r²SCAN+U (U = 1 eV on Ce and 1 eV on V)", "program": "dft", "known_error": "On oxides and halides of Ce and uranium in our tests, it missed measured formation enthalpies by 0.04 eV per atom on average."}, "notes": ["A learned potential took the relaxation's first steps, and DFT finished it. No distortion of lower symmetry was looked for, except any that an order of spins or orbitals brings, so the crystal may be unstable against one.", "The hull is built from a list of measured and predicted phases of these elements, in the same method. Most of those were relaxed by a learned potential and then loosely by DFT, which in a few left the potential's cell as it was.", "The energies of the metals with a U, and of O₂, F₂ and Cl₂, each have a shift that is fitted to measured formation enthalpies.", "The states at the Fermi level are averaged over about 0.1 eV.", "A label such as Ce1 counts that element's sites, in the structure's order.", "The formation energy is relative to fcc Sr (ferromagnetic in r²SCAN, unlike the real metal; the moments lower that metal by about 8 meV per Sr atom), Ce's fitted energy, V's fitted energy and O₂'s fitted energy.", "Our list of phases has no other structure of this formula, so none was compared.", "The relaxed crystal is itself among the listed phases, one from the Materials Project.", "The electrons with a U may settle in several states, and this is the lowest that a search found in this cell. The moment on Ce is the spin alone, without the orbital moment, which opposes the spin and is usually larger.", "r²SCAN+U can choose the wrong magnetic order, or give one to a crystal that really has none."], "caution": "Some of these results are doubtful; see the notes after them.", "structure": {"cell": {"a": 7.348, "c": 6.472}, "sites": [["Sr", "1a", 0, 0, 0], ["Ce", "1c", 0.5, 0.5, 0.5], ["Ce", "2g", 0, 0.5, 0.2485], ["V", "1b", 0.5, 0.5, 0], ["V", "1d", 0, 0, 0.5], ["V", "2g", 0, 0.5, 0.7481], ["O", "4j", 0.1863, 0, 0.6596], ["O", "4j", 0.3271, 0, 0.0808], ["O", "4k", 0.1816, 0.5, 0.5764], ["O", "4k", 0.3215, 0.5, 0.1695]], "relaxed_in": "r²SCAN+U (U = 1 eV on Ce and 1 eV on V)", "before_relaxation": {"source": "a calculated one from the Materials Project", "space_group": "P-4m2", "cell": {"a": 7.416, "c": 6.52}, "sites": [["Sr", "1a", 0, 0, 0], ["Ce", "1c", 0.5, 0.5, 0.5], ["Ce", "2g", 0, 0.5, 0.2481], ["V", "1b", 0.5, 0.5, 0], ["V", "1d", 0, 0, 0.5], ["V", "2g", 0, 0.5, 0.7474], ["O", "4j", 0.1884, 0, 0.661], ["O", "4j", 0.327, 0, 0.0764], ["O", "4k", 0.1832, 0.5, 0.5739], ["O", "4k", 0.3199, 0.5, 0.1733]]}}, "values": {"formation_energy_eV_per_atom": -3.112, "energy_above_hull_meV_per_atom": 0, "band_gap_eV": 0.0, "states_at_fermi_level_per_eV_per_atom": 0.56, "unenhanced_sommerfeld_coefficient_mJ_per_K2_per_mol_of_atoms": 1.33, "density_g_per_cm3": 4.6, "volume_Å3_per_atom": 14.56, "magnetic_order": "ferromagnetic", "kind_of_order_is_decided_in_this_method": false, "net_moment_μB_per_formula_unit": 2.0, "dimensions_of_bonding": 3, "is_polar": false, "nearest_neighbours_Å": {"V–O": 1.69, "Ce–O": 2.38, "Sr–O": 2.46}, "neighbours": {"Sr": "8 O (4 at 2.46 and 4 at 2.59 Å)", "Ce1 and Ce2": "8 O at 2.38 to 2.51 Å", "V1, V2 and V3": "4 O at 1.69 to 1.74 Å [VO₄ tetrahedron, angles 98 to 115°]", "O1 and O2": "1 V at 1.69 to 1.71 Å, 1 Ce at 2.38 to 2.48 Å and 1 Sr at 2.46 to 2.59 Å", "O3 and O4": "1 V at 1.71 to 1.74 Å and 2 Ce at 2.39 to 2.51 Å"}, "shortest_distances_of_other_pairs_Å": {"Ce–V": 3.23, "Sr–V": 3.24}, "lowest_mixture_of_other_formulas": [{"formula": "CeVO4", "space_group": "I4_1/amd", "share_of_atoms": 0.5, "formation_energy_eV_per_atom": -3.202}, {"formula": "SrCeV2O8", "space_group": "I-4m2", "share_of_atoms": 0.5, "formation_energy_eV_per_atom": -2.989, "structure_is_by_analogy": true}], "energy_above_that_mixture_meV_per_atom": -16}, "notes_on_the_results": {"notes": ["Through its 8 O, Sr shares edges with 4 Ce and 2 V, and corners with 4 V. Through its 8 O, Ce1 shares edges with 4 Ce and 2 V, and corners with 4 V. Through its 8 O, Ce2 shares edges with 2 Sr, 2 Ce and 2 V, and corners with 4 V. Through its 4 O, V1 shares edges with 2 Ce, and corners with 4 Ce. Through its 4 O, V2 shares edges with 2 Sr, and corners with 4 Ce. Through its 4 O, V3 shares edges with 2 Ce, and corners with 2 Sr and 2 Ce.", "The magnetic order is undecided, since the lowest states are too close to rank with confidence.", "Occupations of the f and d shells' natural orbitals, out of 1 for each spin, with U = 1 eV on Ce and 1 eV on V: Ce1, majority 0.71, 0.04 × 2, 0.02 × 4 and minority 0.03 × 2, 0.02 × 4, 0.01; Ce2, majority 0.65, 0.04 × 2, 0.03, 0.02 × 3 and minority 0.03 × 3, 0.02 × 3, 0.01; V1, majority 0.36 × 2, 0.33, 0.30, 0.28 and minority 0.35 × 2, 0.33, 0.29, 0.28; V2, 0.35 × 2, 0.34, 0.30, 0.29 in both spins. Other sites are left out.", "Its Fermi level lies less than 0.1 eV above a gap of about 1.8 eV, with 2 electrons between them for every 24 atoms, and less than 0.1 eV below a gap of about 1.2 eV, with 1 hole between them for every 24 atoms.", "The crystal comes out as a metal with its U, which suits insulators: a U favours moments, and an order of charges or orbitals that would open a gap can be missed."]}, "run_times": {"relaxation_and_ground_state": ["The learned potential PET-OMat, first guess at the structure, which DFT may not use (24 atoms): 7 s on 4 vCPUs (AMD EPYC).", "r²SCAN+U single point, 9 runs (24 atoms): from 48 s (3×3×3 k-mesh, spin-polarised, light settings) to 13 min (48 k-points, spin-polarised, light settings) on 4 vCPUs, summing to 36 min.", "r²SCAN+U single point, 20 runs (spin-polarised): from 26 s (24 atoms, 5×5×5 k-mesh, light settings) to 21 min (48 atoms, 75 k-points, light settings) on 16 vCPUs, summing to 66 min.", "r²SCAN+U single point (48 atoms, 128 k-points, spin-polarised): 23 min on 32 vCPUs (Intel Xeon).", "r²SCAN+U search for the lowest filling of the orbitals, 2 runs (24 atoms, 8 k-points, spin-polarised, light settings): 81 s to 7.8 min each on 4 vCPUs (Intel Xeon).", "r²SCAN+U relaxation, 2 runs (24 atoms, spin-polarised): 2.4 min (108 k-points, 7 steps) and 22 min (120 k-points, 9 steps) on 16 vCPUs.", "r²SCAN+U relaxation (24 atoms, 250 k-points, spin-polarised, 6 steps): 32 min on 32 vCPUs (Intel Xeon).", "r²SCAN+U relaxation, with its SCF unconverged (24 atoms, 250 k-points, spin-polarised): 11 min on 16 vCPUs (Intel Xeon).", "r²SCAN+U single point with band energies, 2 runs (24 atoms, 256 k-points, spin-polarised): 3.5 min (bands at 14 k-points) and 4.5 min (bands at 88 k-points) on 16 vCPUs (Intel Xeon).", "Together these used 61 vCPU-hours."]}}